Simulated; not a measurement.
{"formula": "Bi4Ge3O12", "space_group": "I-43d", "property": "relaxed structure and ground state", "method": {"name": "r²SCANh", "program": "dft", "in_general": "The crystal is relaxed with density functional theory in a plane-wave PAW code, using r²SCANh, a hybrid of r²SCAN with a tenth of exact exchange, with spin. DFT starts from a learned potential's guess (PET-MAD or PET-OMat) where that lies near the starting structure, and from the starting structure too where the guess goes far. A few collinear magnetic orders are tried wherever a moment survives, and the relaxation keeps the starting symmetry unless such an order lowers it. All this is at 0 K, for perfectly ordered crystals, without zero-point energy, spin–orbit coupling, a Hubbard U or long-range dispersion forces. Here r²SCAN relaxes each crystal first and searches its magnetic orders. r²SCANh then relaxes it again on a coarser k-mesh, and its energy is corrected to the usual mesh by the change that r²SCAN shows between the two. That leaves an error of about 2 meV per atom in an insulator, and up to 20 in a metal. Where both functionals give a crystal no moments and a gap of over 0.15 eV, and r²SCAN shows that the coarser mesh displaces its structure, that is corrected in the same way.", "caveats": ["Spin–orbit coupling, which is left out, may narrow this gap. In our tests on 266 insulators with bismuth, pooled over methods from PBE and r²SCAN to hybrids and G₀W₀, it took 0.45 eV off the gap in the median, and up to 1.7."]}, "structure": {"cell": {"a": 10.527}, "sites": [["Bi", "16c", 0.0871, 0.0871, 0.0871], ["Ge", "12a", 0.375, 0, 0.25], ["O", "48e", 0.0378, 0.1232, 0.681]], "relaxed_in": "r²SCANh", "starting_structure": "a measured one from the Crystallography Open Database", "before_relaxation": {"space_group": "I-43d", "cell": {"a": 10.524}, "sites": [["Bi", "16c", 0.0875, 0.0875, 0.0875], ["Ge", "12a", 0.375, 0, 0.25], ["O", "48e", 0.0377, 0.1233, 0.6805]]}}, "values": {"volume_Å3_per_atom": 15.35, "density_g_per_cm3": 7.09, "formation_energy_eV_per_atom": -1.59, "band_gap_eV": 4.96, "least_direct_gap_eV": 5.0, "magnetic_order": "none"}, "measured": ["Measured at an unlisted temperature: a = 10.524 Å (Kristallografiya 35, 361, 1990; COD 1536787). The relaxed volume is 0.1% larger. In the measured cell, the relaxed fractional coordinates put every atom within 0.01 Å of its measured place."], "notes_on_the_results": {"notes": ["Relaxed Bi₄Ge₃O₁₂: space group I-43d, 38 atoms in the primitive cell, 15.35 Å³ per atom, 7.09 g/cm³", "Neighbours: Bi has 6 O (3 at 2.16 and 3 at 2.62 Å) [BiO₃ trigonal pyramid]. Ge has 4 O at 1.75 Å [GeO₄ tetrahedron, angles 106 to 117°]. O has 1 Ge at 1.75 Å and 2 Bi at 2.16 and 2.62 Å. The shortest Bi–Ge distance is 3.60 Å and Bi–Bi 3.89 Å.", "Formation energy: −1.590 eV per atom, from rhombohedral Bi (space group R-3m), Ge (space group Fd-3m) and O₂ molecules.", "Magnetism: no moments.", "r²SCAN had relaxed the crystal to 15.42 Å³ per atom.", "Band gap (r²SCANh): 4.96 eV, indirect, from H to a point near k = (0.73, 0.07, 0). At their nearest, the two edges' k-points lie 0.16 Å⁻¹ apart. The least direct gap is 5.00 eV, at a point near k = (0.8, 0, 0). Spin–orbit coupling, which is left out, may narrow this gap. In our tests on 266 insulators with bismuth, pooled over methods from PBE and r²SCAN to hybrids and G₀W₀, it took 0.45 eV off the gap in the median, and up to 1.7. On this structure r²SCAN's gap is 4.23 eV, and its least direct gap is 4.26 eV. Here k is in the reciprocal axes of the conventional cell."]}, "run_times": {"this_calculation": ["The learned potential PET-MAD, first guess at the structure, which DFT may not use (38 atoms): 11 s on 4 vCPUs (AMD EPYC).", "r²SCAN single point, 4 runs (38 atoms): from 8 s (2×2×2 k-mesh) to 1.7 min (3×3×3 k-mesh, spin-polarised) on 4 vCPUs, summing to 4.2 min.", "r²SCAN relaxation (38 atoms, 3×3×3 k-mesh, 6 steps): 32 s on 16 vCPUs (Intel Xeon).", "r²SCANh relaxation (38 atoms, 2×2×2 k-mesh, 6 steps): 7.5 min on 16 vCPUs (Intel Xeon).", "r²SCAN single point with band energies, 2 runs (38 atoms, 3×3×3 k-mesh): 16 s (bands at 11 k-points) and 24 s (bands at 23 k-points) on 16 vCPUs (AMD EPYC).", "r²SCANh single point with band energies (38 atoms, 2×2×2 k-mesh, bands at 2 k-points): 62 s on 16 vCPUs (AMD EPYC).", "Together these used 2.9 vCPU-hours."]}}